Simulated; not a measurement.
{"formula": "Ca3YIn12", "space_group": "P4/mmm", "property": "electric field gradients and quadrupole couplings", "method": {"name": "r²SCAN", "program": "dft", "known_error": "In our tests on 74 crystals, 83 quadrupole couplings of various elements lay typically 10% from the measured ones, and within 25% four times in five, though small ones can be far off."}, "notes": ["The gradients are for atoms at rest. Vzz is the tensor's principal value of largest size. A coupling is the size of eQVzz/h, for the isotope's tabulated quadrupole moment Q (Stone, IAEA, INDC(NDS)-0833, 2021). A site's number counts its element's sites in the structure's order.", "Spin–orbit coupling is left out, which can move the gradients at and beside In. In our tests it moved some heavy elements' by next to nothing, and Bi's in Bi₂Se₃ by over half."], "caution": "Some of these results are doubtful; see the notes after them.", "structure": {"cell": {"a": 4.663, "c": 18.642}, "sites": [["Ca", "1a", 0, 0, 0], ["Ca", "2g", 0, 0, 0.2521], ["Y", "1b", 0, 0, 0.5], ["In", "1c", 0.5, 0.5, 0], ["In", "1d", 0.5, 0.5, 0.5], ["In", "2h", 0.5, 0.5, 0.2513], ["In", "4i", 0, 0.5, 0.1257], ["In", "4i", 0, 0.5, 0.3762]], "relaxed_in": "r²SCAN", "starting_structure": "a calculated one from the Alexandria database"}, "values": {"sites": {"Ca1": {"Vzz_1e21_V_per_m2": null}, "Ca2": {"Vzz_1e21_V_per_m2": 0.13, "asymmetry": 0.0, "isotope": "43Ca", "quadrupole_coupling_size_MHz": 0.133, "highest_NQR_line_MHz": 0.028}, "Y": {"Vzz_1e21_V_per_m2": -1.46, "asymmetry": 0.0}, "In1": {"Vzz_1e21_V_per_m2": 6.72, "asymmetry": 0.0, "Vzz_axis": "along c", "isotope": "115In", "quadrupole_coupling_size_MHz": 125, "highest_NQR_line_MHz": 20.9}, "In2": {"Vzz_1e21_V_per_m2": 11.2, "asymmetry": 0.0, "Vzz_axis": "along c", "isotope": "115In", "quadrupole_coupling_size_MHz": 209, "highest_NQR_line_MHz": 34.8}, "In3": {"Vzz_1e21_V_per_m2": 6.55, "asymmetry": 0.0, "Vzz_axis": "along c", "isotope": "115In", "quadrupole_coupling_size_MHz": 122, "highest_NQR_line_MHz": 20.4}, "In4": {"Vzz_1e21_V_per_m2": 6.6, "asymmetry": 0.05, "Vzz_axis": "at right angles to c", "isotope": "115In", "quadrupole_coupling_size_MHz": 123, "highest_NQR_line_MHz": 20.5}, "In5": {"Vzz_1e21_V_per_m2": 9.93, "asymmetry": 0.0, "Vzz_axis": "at right angles to c", "isotope": "115In", "quadrupole_coupling_size_MHz": 185, "highest_NQR_line_MHz": 30.9}}}, "ground_state": {"method": "r²SCAN", "program": "dft", "energy_above_hull_meV_per_atom": 25, "magnetic_order": "none"}, "notes_on_the_results": {"notes": ["In 10²¹ V/m², Vzz comes out as +0.12 (asymmetry 0.00) at Ca1. That isn't given as a value, since it changes much with the k-points.", "At In1, a coarser mesh of k-points changes the gradient by 6%.", "At In3, a coarser mesh of k-points changes the gradient by 6%.", "At In5, a coarser mesh of k-points changes the gradient by 6%.", "By Löwdin's projections, In1's p orbital along the axis of Vzz holds 0.58 electrons, and the two across it 0.71 each on average; In2's p orbital along the axis of Vzz holds 0.55 electrons, and the two across it 0.73 each on average; In5's p orbital along the axis of Vzz holds 0.56 electrons, and the two across it 0.73 each on average. These counts move charge from anions to cations, so they compare only between sites with like neighbours, and to about 0.03 electron. In our tests an imbalance of under 0.2 electron followed the gradient poorly.", "At Ca2 and Y, a coarser mesh of k-points may change the gradient by up to a quarter, or by 0.04 × 10²¹ V/m² where it is small."]}, "run_times": {"this_property": ["r²SCAN single point with electric field gradients, 2 runs (16 atoms): 10 s (256 k-points) and 12 s (484 k-points) on 16 vCPUs (AMD EPYC).", "r²SCAN single point (16 atoms, 588 k-points): 20 s on 16 vCPUs (AMD EPYC).", "Together these used 11 vCPU-minutes."]}}